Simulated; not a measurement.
{"formula": "MnFe2CuN", "space_group": "P4/mmm", "property": "plasma frequency and Fermi velocity", "method": {"name": "r²SCAN", "program": "The DFT code and BoltzTraP2 26.3.1", "known_error": "In our tests on 28 metals, its plasma frequencies missed the measured ones by 13% in the median and were mostly too high, most of all in the magnets Fe and FeSn, at 1.7 and 2.6 times the measured."}, "notes": ["BoltzTraP2 interpolated the bands from 765 irreducible k-points. The sums over the Fermi surface are at 300 K, without spin–orbit coupling. The plasma frequency is Drude's, unscreened. All electrons are taken to have one mean free path λ, which isn't calculated. Correlations that make electrons heavier are left out.", "These are the figures of the magnetic order that is given, and can change much with that order.", "The remaining notes are on the crystal's structure and ground state.", "r²SCAN can give a metal moments that are too large, or that the real one lacks, and can choose the wrong order.", "r²SCAN puts the magnetic metals Cr, Fe and Co too low in energy beside many of their compounds, so this crystal's energy above the hull may be too high."], "structure": {"cell": {"a": 3.766, "c": 3.971}, "sites": [["Mn", "1a", 0, 0, 0], ["Fe", "2e", 0, 0.5, 0.5], ["Cu", "1c", 0.5, 0.5, 0], ["N", "1b", 0, 0, 0.5]], "relaxed_in": "r²SCAN", "starting_structure": "a calculated one from the Alexandria database"}, "values": {"plasma_frequency_eV": 3.19, "rms_fermi_velocity_1e5_m_per_s": 3.48, "resistivity_times_mean_free_path_1e-16_ohm_m2": 19.8, "lowest_plasma_frequency_eV": 2.99, "highest_plasma_frequency_eV": 3.55, "resistivity_times_mean_free_path_along_best_axis_1e-16_ohm_m2": 16.5, "resistivity_times_mean_free_path_along_worst_axis_1e-16_ohm_m2": 22.0, "spin_polarisation_of_current_percent": 43}, "ground_state": {"method": "r²SCAN", "program": "dft", "energy_above_hull_meV_per_atom": 124, "magnetic_order": "ferromagnetic"}, "notes_on_the_results": {"notes": ["The plasma frequency is 2.99 eV in the ab plane and 3.55 along c, with a root mean square of 3.19.", "The resistivity times λ is 22.0 × 10⁻¹⁶ Ω m² in the ab plane and 16.5 along c, with a harmonic mean of 19.8.", "The mean plasma frequency is 2.69 eV for the majority spin and 1.71 eV for the minority spin, which add in squares. In these sums the two spins have 0.11 and 0.25 states per eV and atom, with root-mean-square velocities of 5.40 and 2.22 × 10⁵ m/s. With one relaxation time, the current's spin polarisation is 43%, in favour of the majority spin."]}, "run_times": {"this_property": ["r²SCAN single point with band energies (5 atoms, 2,000 k-points, bands at 128 k-points, spin-polarised): 25 s on 4 vCPUs (AMD EPYC).", "r²SCAN single point with band energies, 4 runs (5 atoms, 2,000 k-points, spin-polarised): from 12 s (bands at 330 k-points) to 17 s (bands at 320 k-points) on 16 vCPUs (AMD EPYC), summing to 55 s.", "BoltzTraP2, band interpolation and Boltzmann transport, 3 runs (5 atoms): from 10 s (7 bands, 128 irreducible k-points) to 16 s (8 bands, 765 irreducible k-points) on 4 vCPUs (AMD EPYC), summing to 39 s.", "Together these used 19 vCPU-minutes."]}}